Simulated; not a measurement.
{"formula": "MoOF", "space_group": "P3m1", "property": "infrared spectrum", "method": {"name": "r²SCAN+U+rVV10 (U = 2.7 eV on Mo), from the harmonic vibrations at Γ and the Born charges, with those charges from Berry phases, and with the electronic permittivity in HSE06", "program": "our DFT code", "known_error": "In our tests of r²SCAN on 200 measured infrared and Raman lines of 41 crystals, half of the frequencies were within 1.6% and nine in ten within 7%, soft ones worst, but no intensity was compared with a measurement; none of those tests was on a magnet."}, "notes": ["In our tests HSE06's electronic permittivity was 5% below the measured one in MnO, and 7 to 25% below PBEsol+U's in four oxides.", "By symmetry, the optical modes are 2A1 + 2E, seen in both Raman and infrared spectra.", "Only a few kinds of bond are examined in naming a mode's motion, so it may also stretch others.", "The lines are at their harmonic, transverse frequencies. Stability away from Γ wasn't calculated. Intensities are areas, averaged over directions and for a mole of the formula as it's written. A relative one has the largest as 100. Brackets give the direction of the field that is absorbed. Only the main shares of the kinetic energy are given.", "The remaining notes are on the crystal's structure and ground state.", "In r²SCAN+U, our DFT code puts Mo₂O₃, of which our lists have no measured sample, 0.2 eV per Mo below a mixture of Mo and MoO₂, with the metal at its fitted energy. VASP, whose U acts on other orbitals, puts it 0.1 eV above. So the energy of a reaction in which trivalent Mo changes its valence is unsure by a few tenths of an eV per Mo, which can bear on the energy above the hull.", "r²SCAN+U+rVV10 can choose the wrong magnetic order, or give one to a crystal that really has none."], "caution": "The crystal's structure or ground state is in some doubt; see the notes after the results.", "structure": {"cell": {"a": 3.326, "c": 3.976}, "sites": [["Mo", "1a", 0, 0, 0], ["O", "1b", "1/3", "2/3", 0.1972], ["F", "1c", "2/3", "1/3", 0.7397]], "relaxed_in": "r²SCAN+U+rVV10 (U = 2.7 eV on Mo)", "starting_structure": "a calculated one from the Alexandria database"}, "values": {"infrared_active_lines": 4, "strongest_line_cm-1": 509, "its_intensity_km_per_mol": 822, "total_intensity_km_per_mol": 1519, "highest_polar_longitudinal_frequency_cm-1": 648, "lines": [{"frequency_cm-1": 367, "symmetry": "E (⊥ c)", "relative_intensity": 69, "raman_active": true, "kinetic_energy": "F 82%, Mo 17%", "motion": "stretches Mo–F"}, {"frequency_cm-1": 373, "symmetry": "A1 (∥ c)", "relative_intensity": 7, "raman_active": true, "kinetic_energy": "F 82%, Mo 17%", "motion": "stretches Mo–F"}, {"frequency_cm-1": 446, "symmetry": "A1 (∥ c)", "relative_intensity": 8, "raman_active": true, "kinetic_energy": "O 88%"}, {"frequency_cm-1": 509, "symmetry": "E (⊥ c)", "relative_intensity": 100, "raman_active": true, "kinetic_energy": "O 88%", "motion": "stretches Mo–O"}]}, "ground_state": {"method": "r²SCAN+U+rVV10", "program": "our DFT code", "energy_above_hull_meV_per_atom": 191, "magnetic_order": "antiferromagnetic"}, "notes_on_the_results": {"notes": ["The Born charges, as means over directions and each element's atoms, are 3.37 for Mo, −2.01 for O and −1.36 for F. A line's dipole needn't follow from the mean Born charges, since their principal values run from 1.80 to 4.15 for Mo, from −2.51 to −1.02 for O and from −1.64 to −0.79 for F.", "The remaining notes are on the crystal's structure and ground state.", "Another structure of this formula, one built by analogy with a form of CrOF, in space group P2_1/c, lies 119 meV per atom below the crystal.", "A U works against bonds between atoms of Mo or W, and favours moments in their place. In this crystal, atoms of Mo or W have moments, and their polyhedra share edges or faces. Not all such neighbours really bond. But if these do, their moments, their couplings and the gap may be false, and a form with shorter bonds may be more stable. An oxide may also seem much more stable than it is: of 36 with such moments, the U lowered the energy above the hull in 28, and by over 100 meV per atom in 11.", "The gap in r²SCAN+U+rVV10 may be too narrow, but a U on Mo or W can also open a gap in a crystal that is really a metal."]}, "run_times": {"this_property": ["Our DFT code, r²SCAN+U+rVV10 finite-difference Γ-point phonons with their ground state (6 atoms, 144 k-points, spin-polarised): 16 s on 16 vCPUs (Intel Xeon).", "Our DFT code, r²SCAN+U+rVV10 single point with Berry-phase polarisation, 7 runs (6 atoms, 147 k-points, spin-polarised): 8 to 15 s each on 4 vCPUs (Intel Xeon), summing to 97 s.", "Our DFT code, HSE06 single point (6 atoms, 50 k-points, spin-polarised): 7 s on 16 vCPUs (Intel Xeon).", "Our DFT code, HSE06 DFPT permittivity and Born charges with their ground state (6 atoms, 50 k-points, further k-points of its own for the field's response, spin-polarised): 87 s on 16 vCPUs (Intel Xeon).", "Together these used 36 vCPU-minutes."]}}